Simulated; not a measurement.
{"formula": "KCaCeBr6", "space_group": "P-31c", "property": "refractive index and optical absorption", "method": {"name": "r²SCAN+U by independent particles, moved to HSE06's gap, without excitons, local fields, phonons or spin–orbit coupling", "program": "dft", "known_error": "We have no test on magnets, and in our tests on 54 other crystals with direct gaps over 1.2 eV, it missed the refractive index measured below the gap by 3% on average."}, "notes": ["Spin–orbit coupling, which is left out, splits a partly filled f shell, and may change the gap and this spectrum markedly.", "The onsets share the error of HSE06's gap. We have no test on such magnets, and in our tests on 44 magnetic insulators of 3d metals HSE06 missed the measured gap by 0.7 eV on average.", "The remaining notes are on the crystal's structure and ground state.", "In our tests on UO₂, CeO₂ and CeF₃, the gap in r²SCAN+U was about 1 to 3 eV too narrow (against the measured gaps in Chen and Kaltsoyannis, J. Phys. Chem. C 126, 11426, 2022; Lukens et al., Chemical Science, 2023; and Itoh et al., Journal of Luminescence, 2009).", "r²SCAN+U can choose the wrong magnetic order, or give one to a crystal that really has none."], "caution": "Some of these results are doubtful; see the notes after them.", "structure": {"cell": {"a": 7.546, "c": 13.989}, "sites": [["K", "2b", 0, 0, 0], ["Ca", "2c", "1/3", "2/3", 0.25], ["Ce", "2d", "2/3", "1/3", 0.25], ["Br", "12i", 0.0027, 0.366, 0.1325]], "relaxed_in": "r²SCAN+U (U = 1 eV on Ce)", "starting_structure": "a calculated one from the Alexandria database"}, "values": {"refractive_index_at_long_wavelengths": 1.62, "electronic_permittivity": 2.62, "refractive_index_at_589_nm": 1.64, "refractive_index_at_589_nm_by_polarisation": {"across c": 1.64, "along c": 1.62}, "birefringence_at_long_wavelengths": 0.017, "birefringence_at_589_nm": 0.018, "abbe_number": 50, "onset_of_direct_absorption_at_1_per_μm_eV": 6.24, "onset_above_band_gap_eV": 1.41, "onset_of_direct_absorption_at_10_per_μm_eV": 7.19, "direct_absorption_at_589_nm_per_μm": 0, "efficiency_of_an_ideal_solar_cell_0.5_μm_thick_by_direct_absorption_percent": 0.0}, "ground_state": {"method": "r²SCAN+U", "program": "dft", "energy_above_hull_meV_per_atom": 16, "magnetic_order": "ferromagnetic", "kind_of_order_is_decided_in_this_method": false}, "notes_on_the_results": {"notes": ["Every transition is moved up by 2.68 eV, which makes the least direct gap 4.83 eV, as in HSE06. That is also its band gap.", "The transition across r²SCAN+U's least direct gap, at L, is forbidden or nearly so: its Kane energy 2|p|²/m is under 0.01 eV. No transition at that point up to 3.0 eV higher has a mean Kane energy of 1 eV.", "Direct absorption that is under 1 per μm, but can still matter in a thick piece, begins at the least direct gap of 4.83 eV.", "The polarisations' onsets lie close together: their spread, from where one reaches 1 per μm to where all do, is 0.03 eV.", "Up to 12 eV, the mean ε₂, smoothed by 0.1 eV, has peaks of 0.32 at 6.4 eV, 3.3 at 8.4 eV and 4.8 at 10.2 eV.", "The shift exceeds the gap that it corrects, so the strength of the absorption near the edge is uncertain. Where that absorption is strong, the index is uncertain too, even at long wavelengths. In a magnet one shift for all transitions is crude, and those within an ion's own shell, which colour many such crystals, are missing. r²SCAN+U misplaces the f levels of Ce, so the transitions from or to them are unreliable.", "The remaining notes are on the crystal's structure and ground state.", "The magnetic order is undecided, since the lowest states are too close to rank with confidence. The spins lie 7.5 Å or more apart and hardly couple, so they would be paramagnetic at all but the lowest temperatures."]}, "run_times": {"this_property": ["HSE06 single point with band energies (18 atoms, 12 k-points, bands at 2 k-points, spin-polarised): 3.5 min on 16 vCPUs (Intel Xeon).", "r²SCAN+U single point with independent-particle optics, 2 runs (18 atoms, 75 k-points, spin-polarised): 68 s (1 k-point for the optics, 72 empty bands) and 23 min (150 empty bands, k·p interpolation between the k-points) on 16 vCPUs (Intel Xeon).", "Together these used 7.4 vCPU-hours."]}}